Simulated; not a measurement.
{"formula": "In3Ga3Sn8", "space_group": "Immm", "property": "orbital make-up of the electronic states", "method": {"name": "r²SCAN, with Löwdin's projections of the states", "program": "our DFT code", "known_error": "In our tests on 61 crystals, our DFT code and VASP agreed within 0.05 eV on a centre and 1 point on a share nine times in ten, but another choice of orbitals often changes a share by 10 to 60% of itself, and typically moves a centre by 0.1 eV, or by 0.3 for an early metal's d and 0.7 for a metal's p."}, "notes": ["Our DFT code projects the states on free atoms' orbitals, made orthogonal by Löwdin's method, and our own script averages over energy, so counts and shares are approximate.", "A shell's centre is the mean energy of the middle 80% of its filled states, over all its element's atoms, and its marks are the means around their 10% and 90% points. Its count includes its share of the bonds, so a formally empty shell has one too.", "Energies are from the Fermi level, and states are counted down to −17 eV. A shell may have gaps between its marks, so its centre is a mean and needn't be a level. Weight in a distant band can pull a mark far out, and the centre too.", "Densities of states are of both spins, and are converged to about 5%, except beside narrow peaks and in dips. Those at the Fermi level are averaged over about 0.1 eV, so beside a steep edge they take in its tail.", "The rest of the states lies in shells that aren't named, such as most elements' outer s, or in no orbital, as between the atoms.", "These states are calculated without spin–orbit coupling, which would split In 5p and Sn 5p.", "The remaining notes are on the crystal's structure and ground state.", "r²SCAN puts grey tin, the reference for Sn, about 0.1 eV per atom too far below white tin, the metal (against the real difference in Mehl et al., arXiv:2010.07168). So a metal's formation energy can be about 0.1 eV too high for each Sn atom, as our fit to measured intermetallics also finds, with a wide scatter. That changes its energy above the hull only where elemental Sn is a competing phase."], "caution": "The crystal's structure or ground state is in some doubt; see the notes after the results.", "values": {"filled_shells": {"In 5s": {"electrons_per_atom": 1.4, "centre_eV": -4.51, "lower_mark_eV": -8.3, "upper_mark_eV": -1.1}, "In 5p": {"electrons_per_atom": 1.6, "centre_eV": -3.89, "lower_mark_eV": -9.1, "upper_mark_eV": -0.6}, "Ga 4s": {"electrons_per_atom": 1.2, "centre_eV": -6.02, "lower_mark_eV": -10.4, "upper_mark_eV": -1.5}, "Ga 4p": {"electrons_per_atom": 1.9, "centre_eV": -4.38, "lower_mark_eV": -9.3, "upper_mark_eV": -0.9}, "Sn 5s": {"electrons_per_atom": 1.6, "centre_eV": -6.64, "lower_mark_eV": -9.9, "upper_mark_eV": -1.9}, "Sn 5p": {"electrons_per_atom": 2.3, "centre_eV": -3.16, "lower_mark_eV": -7.9, "upper_mark_eV": -0.6}}, "states_at_the_fermi_level_per_eV_per_atom": 0.49, "mean_states_per_eV_per_atom_in_ranges_from_the_fermi_level": {"−1.5 to 0 eV": 0.45, "−0.3 to 0 eV": 0.45, "0 to 0.3 eV": 0.48, "0 to 1.5 eV": 0.49}, "shares_at_the_fermi_level_percent": {"Sn 5p": 52, "In 5p": 15, "Ga 4p": 10, "Sn 5s": 9, "In 5s": 6, "Ga 4s": 5, "the rest": 3}, "states_at_the_fermi_level_per_eV_per_atom_of_its_element": {"In 5s": 0.14, "In 5p": 0.34, "Ga 4s": 0.13, "Ga 4p": 0.23, "Sn 5s": 0.078, "Sn 5p": 0.45}}, "structure": {"cell": {"a": 4.261, "b": 11.953, "c": 14.371}, "sites": [["In", "2a", 0, 0, 0], ["In", "4i", 0, 0, 0.2324], ["Ga", "2d", 0.5, 0, 0.5], ["Ga", "4h", 0, 0.1332, 0.5], ["Sn", "8l", 0, 0.3445, 0.1593], ["Sn", "8l", 0, 0.3363, 0.3872]], "relaxed_in": "r²SCAN", "starting_structure": "a calculated one from the Alexandria database"}, "ground_state": {"method": "r²SCAN", "program": "our DFT code", "energy_above_hull_meV_per_atom": 135, "magnetic_order": "none"}, "notes_on_the_results": {"notes": ["Within 1.5 eV of the Fermi level the density of states, per eV and atom and averaged over about 0.1 eV, is highest (0.52) at +1.15 eV. Within 1.5 eV of the Fermi level it is lowest (0.41) at −0.50 eV.", "The remaining notes are on the crystal's structure and ground state.", "The crystal's relaxation moved far from the starting structure."]}, "run_times": {"this_property": ["Our DFT code, r²SCAN single point with density of states (14 atoms, 9×9×9 k-mesh, 16×16×16 k-mesh for the density of states): 3.0 min on 16 vCPUs (AMD EPYC)."]}}